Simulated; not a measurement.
{"formula": "GaS", "space_group": "P6_3/mmc", "property": "sound speeds, the Debye temperature, and rough estimates of the thermal conductivity", "method": {"name": "Christoffel's equation for sound, starting from the crystal as relaxed in revPBE+D3", "program": "dft", "run_in": "revPBE+D3", "by_quantity": ["Debye temperature, longitudinal speed of sound, transverse speed of sound: revPBE+D3, from the elastic constants"], "in_general": "The elastic constants, from strained cells in the ground state's own method, give the speeds and the Debye temperature. Cahill's model gives the conductivity of a glass, and Slack's formula a rough one for the crystal, with no scattering calculated and the anharmonicity guessed from Poisson's ratio. In our test on 51 measured crystals, with r²SCAN's elastic constants, Slack's was typically off by a factor of 2.6, either way. The ground state's own program gives the stresses. Our own scripts fit the elastic constants to them, and apply the published formulas."}, "values": {"longitudinal_sound_speed_of_a_polycrystal_in_km/s": 4.34, "shear_sound_speed_of_a_polycrystal_in_km/s": 2.53, "Debye_mean_of_the_sound_speeds_in_km/s": 2.7, "highest_sound_speed_in_any_direction_in_km/s": 5.32, "lowest_sound_speed_in_any_direction_in_km/s": 1.86, "acoustic_impedance_of_a_polycrystal_in_MRayl": 17.5, "Debye_temperature_from_the_elastic_constants_in_K": 291, "least_lattice_thermal_conductivity_at_300_K_by_Cahill's_model_in_W/(m_K)": 0.65, "lattice_thermal_conductivity_at_300_K_by_Slack's_formula_in_W/(m_K)": 4.4}, "structure": {"cell": {"a": 3.578, "c": 15.124}, "sites": [["Ga", "4f", "1/3", "2/3", 0.1693], ["S", "4f", "1/3", "2/3", 0.597]], "relaxed_in": "revPBE+D3", "starting_structure": "a measured one from the Crystallography Open Database"}, "notes_on_the_results": {"notes": ["Sound, from the elastic constants by the DFT code's revPBE+D3: in a polycrystal 4.34 km/s lengthwise and 2.53 in shear, from a bulk modulus of 41.4 GPa, a shear modulus of 25.9 GPa and a density of 4.03 g/cm³. Its acoustic impedance is 17.5 MRayl.", "The three waves' speeds in km/s are 5.32, 3.24 and 1.86 along a; 3.78, 1.86 and 1.86 along c. Over all directions they range from 1.86 to 5.32.", "Debye temperature: 291 K, from a mean speed of 2.70 km/s, which is over the single crystal's directions and weights the slowest waves most.", "Cahill's model gives 0.65 W/(m K) at 300 K for the conductivity that its lattice would have as a glass, which is roughly the least that it could have.", "Slack's formula gives 4.4 W/(m K) at 300 K, for 8 atoms in the primitive cell and a Grüneisen parameter of 1.46, which is only guessed from Poisson's ratio, 0.24. No scattering of phonons was calculated."]}, "run_times": {"this_calculation": ["revPBE+D3 relaxation in a fixed cell for the elastic constants, 5 runs (8 atoms, 128 k-points): from 3 s (1 step) to 27 s (5 steps) on 4 vCPUs (Intel Xeon), summing to 71 s."]}}